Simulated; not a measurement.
{"formula": "Sc3RhPt3", "space_group": "R-3", "property": "orbital make-up of the electronic states", "method": {"name": "r²SCAN, with Löwdin's projections of the states", "program": "our DFT code", "known_error": "In our tests on 61 crystals, our DFT code and VASP agreed within 0.05 eV on a centre and 1 point on a share nine times in ten, but another choice of orbitals often changes a share by 10 to 60% of itself, and typically moves a centre by 0.1 eV, or by 0.3 for an early metal's d and 0.7 for a metal's p."}, "notes": ["Our DFT code projects the states on free atoms' orbitals, made orthogonal by Löwdin's method, and our own script averages over energy, so counts and shares are approximate.", "A shell's centre is the mean energy of the middle 80% of its filled states, over all its element's atoms, and its marks are the means around their 10% and 90% points. Its count includes its share of the bonds, so a formally empty shell has one too.", "Energies are from the Fermi level, and states are counted down to −12 eV, or −17 for Sc 3d. A shell may have gaps between its marks, so its centre is a mean and needn't be a level. Weight in a distant band can pull a mark far out, and the centre too.", "Densities of states are of both spins, and are converged to about 5%, except beside narrow peaks and in dips. Those at the Fermi level are averaged over about 0.1 eV, so beside a steep edge they take in its tail.", "The rest of the states lies in shells that aren't named, such as most elements' outer s, or in no orbital, as between the atoms. Most metals' empty p shells aren't projected on, so their neighbours' counts and shares take in part of that weight.", "The d shell of Sc is wide enough to take in part of the neighbours' states, so its weight in the filled states and at the Fermi level can be too high.", "These states are calculated without spin–orbit coupling, which would split Pt 5d."], "values": {"filled_shells": {"Sc 3d": {"electrons_per_atom": 1.8, "centre_eV": -2.91, "lower_mark_eV": -5.1, "upper_mark_eV": -0.5}, "Rh 4d": {"electrons_per_atom": 8.5, "centre_eV": -2.36, "lower_mark_eV": -4.1, "upper_mark_eV": -0.9}, "Pt 5d": {"electrons_per_atom": 9.0, "centre_eV": -3.57, "lower_mark_eV": -4.9, "upper_mark_eV": -1.9}}, "states_at_the_fermi_level_per_eV_per_atom": 0.47, "mean_states_per_eV_per_atom_in_ranges_from_the_fermi_level": {"−1.5 to 0 eV": 0.58, "−0.3 to 0 eV": 0.41, "0 to 0.3 eV": 0.49, "0 to 1.5 eV": 0.54}, "shares_at_the_fermi_level_percent": {"Sc 3d": 42, "Pt 5d": 15, "Rh 4d": 12, "the rest": 31}, "states_at_the_fermi_level_per_eV_per_atom_of_its_element": {"Sc 3d": 0.46, "Rh 4d": 0.4, "Pt 5d": 0.16}}, "structure": {"cell": {"a": 12.232, "c": 5.555}, "sites": [["Sc", "18f", 0.0389, 0.2116, 0.2308], ["Rh", "3a", 0, 0, 0], ["Rh", "3b", 0, 0, 0.5], ["Pt", "18f", 0.0444, 0.2566, 0.7164]], "relaxed_in": "r²SCAN", "starting_structure": "a calculated one, made by putting other elements into a structure from the Materials Project or the Crystallography Open Database and relaxing it with the learned potential PET-OMat"}, "ground_state": {"method": "r²SCAN", "program": "our DFT code", "energy_above_hull_meV_per_atom": 16, "magnetic_order": "none"}, "notes_on_the_results": {"notes": ["Within 1.5 eV of the Fermi level the density of states, per eV and atom and averaged over about 0.1 eV, is highest (0.78) at the upper end of that range. Within 1.5 eV of the Fermi level it is lowest (0.39) at −0.25 eV."]}, "run_times": {"this_property": ["Our DFT code, r²SCAN single point with density of states (14 atoms, 7×7×7 k-mesh, 14×14×14 k-mesh for the density of states): 73 s on 16 vCPUs (AMD EPYC)."]}}